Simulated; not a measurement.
{"formula": "CaSnS3", "space_group": "R-3", "property": "band gap under pressure", "method": {"name": "r²SCAN, from cells of slightly less and more volume with the shape and atoms relaxed, at 0 K", "program": "dft", "known_error": "In our tests of r²SCAN on nine mostly stiff crystals without moments, the gap's dE/d ln V was on average 1.0 eV from the measured one and its dE/dP 7 meV per GPa, though a soft crystal's error per GPa can be many times that."}, "notes": ["The slopes leave out spin–orbit coupling, which can change them.", "The remaining notes are on the crystal's structure and ground state.", "The gap in r²SCAN is typically 20 to 30% too narrow, by our tests."], "caution": "Some of these results are doubtful; see the notes after them.", "values": {"gap_slope_with_pressure_meV_per_GPa": null, "gap_slope_with_log_volume_eV": null, "least_direct_gap_slope_with_log_volume_eV": -1.53, "hydrostatic_bulk_modulus_GPa": 62.5}, "structure": {"cell": {"a": 6.68, "c": 18.642}, "sites": [["Ca", "6c", 0, 0, 0.1431], ["Sn", "6c", 0, 0, 0.3421], ["S", "18f", 0.0166, 0.3812, 0.9214]], "relaxed_in": "r²SCAN", "starting_structure": "a calculated one from the Open Quantum Materials Database"}, "ground_state": {"method": "r²SCAN", "program": "dft", "energy_above_hull_meV_per_atom": 66, "band_gap_eV": 2.18, "band_gap_with_spin_orbit_eV": 2.18, "magnetic_order": "none"}, "notes_on_the_results": {"notes": ["With 2% less and more volume (steps of 0.02 in ln V), and the shape and atoms relaxed, the pressure changes by +1.30 and −1.20 GPa, which is a bulk modulus of 62.5 GPa. Each 1% of volume changes a by 0.27% and c by 0.45%.", "The r²SCAN gap changes by +29 meV when squeezed and by −86 meV when stretched. Those make no single slope, as the bottom of the conduction bands moves to another k-point when stretched. The squeezed side alone gives a dE/d ln V of −1.44 eV and the stretched side −4.30, and neither counts as a result.", "The least direct gap changes by +30 meV when squeezed and by −32 meV when stretched, so its dE/d ln V is −1.53 eV and its dE/dP is 24.5 meV per GPa."]}, "run_times": {"this_property": ["r²SCAN relaxation in a fixed cell, 5 runs (10 atoms, 196 k-points): from 6 s (1 step) to 9 s (4 steps) on 16 vCPUs (AMD EPYC), summing to 39 s.", "r²SCAN single point with band energies, 3 runs (10 atoms, 50 k-points, bands at 40 k-points): 10 to 12 s each on 4 vCPUs (AMD EPYC), summing to 34 s.", "Together these used 13 vCPU-minutes."]}}